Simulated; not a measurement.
{"formula": "GdScO3", "space_group": "Pnma", "property": "the electronic and static permittivities, Born charges and optical vibrations at Γ", "method": {"name": "the dielectric response, starting from the crystal as relaxed in r²SCANh", "program": "our DFT code", "run_in": "r²SCAN, with HSE06's ε∞", "as_run": ["A magnet's response isn't set up here in r²SCANh, so the crystal was relaxed again in r²SCAN. Its cell is then 0.4% larger, and its gap on the k-mesh is 4.62 eV."], "in_general": "Perturbation theory gives the electronic permittivity and, except in most magnets, the Born charges. Where it can't take the ground state's functional, another stands in. Harmonic vibrations give the ions' part. Against measurements, r²SCAN's electronic permittivity was typically 5% off (HSE06's 2%), at worst 31% high or 66% low, and the top frequency 3%. Across 120 crystals, r²SCAN's static permittivity was typically 4% off below 20, and 21% above. Our DFT code gives the electrons' response and force constants. A repeat uses VASP. Our own scripts take slopes where runs give only forces or Berry phases, impose symmetry and sum rules, find the modes, and apply Gonze and Lee's formulas."}, "notes": ["A magnet's response isn't set up here in r²SCANh, so the crystal was relaxed again in r²SCAN. Its cell is then 0.4% larger, and its gap on the k-mesh is 4.62 eV."], "caution": "Some of these results are doubtful; see the notes after them.", "structure": {"cell": {"a": 5.741, "b": 7.933, "c": 5.473}, "sites": [["Gd", "4c", 0.0604, 0.25, 0.482], ["Sc", "4a", 0, 0, 0], ["O", "4c", 0.4499, 0.25, 0.6216], ["O", "8d", 0.1957, 0.5636, 0.6933]], "relaxed_in": "r²SCANh", "starting_structure": "a measured one from the Crystallography Open Database"}, "values": {"electronic_permittivity": "4.21 (in HSE06, on the structure from r²SCAN)", "static_permittivity": 25.8, "refractive_index": "2.051 (in HSE06, on the structure from r²SCAN)", "birefringence": "0.049 (in HSE06, on the structure from r²SCAN)", "lowest_optical_vibration_at_Γ_in_cm⁻¹": "84 (in r²SCAN)", "highest_vibration_at_Γ_without_the_longitudinal_shift_in_cm⁻¹": "663 (in r²SCAN)", "highest_vibration_at_Γ_with_the_longitudinal_shift_in_cm⁻¹": 697}, "notes_on_the_results": {"notes": ["Our DFT code calculated the vibrations at Γ and the Born charges in r²SCAN, from the forces and the Berry phases with atoms moved, for the relaxed crystal, in its magnetic order. Perturbation theory here doesn't take that functional with spin, so the electronic permittivity is HSE06's, on the same structure. The field's k-mesh was a little too coarse. So the response is corrected by half of the change that PBEsol shows from that mesh to a converged one, since HSE06's electronic permittivity changed by about that share in our tests. Uncorrected, its mean is 4.20. In our tests HSE06's electronic permittivity was 5% below the measured one in MnO, and 7 to 25% below PBEsol+U's in four oxides.", "Electronic permittivity ε∞, with the ions held: 4.26 along a, 4.08 along b and 4.28 along c, with a mean of 4.21. Well below the gap and above the vibrations, the mean gives a refractive index of 2.051, and the birefringence is 0.049.", "Born charges in e, as means over directions: Gd +3.92 (principal values +3.57, +3.90 and +4.29), Sc +4.01, O1 −2.66 (principal values −3.01, −2.99 and −1.98), O2 −2.63 (principal values −3.25, −2.51 and −2.14).", "Static permittivity, with the ions free and the cell held: 22.2 along a, 29.2 along b and 26.1 along c, with a mean of 25.8. Of the 21.6 that the ions add to the mean, 5.28 comes from the vibration at 124 cm⁻¹ (kinetic energy 69% O, 20% Gd and 11% Sc), 3.75 from that at 166 cm⁻¹ (55% O, 29% Gd and 16% Sc) and 2.07 from that at 192 cm⁻¹ (43% O, 33% Gd and 25% Sc). The lowest vibration that adds 0.1 or more is at 98 cm⁻¹ (83% Gd and 12% Sc), and adds 0.29. The polar vibrations' mean frequency, weighted by what each adds and taken over inverse squares, is 177 cm⁻¹.", "Optical vibrations at Γ, without the longitudinal shift, run from 84 to 663 cm⁻¹, and number 57. The lowest one's kinetic energy is 77% Gd and 17% O, and the highest one's 100% O. With the field that a long polar wave brings, the highest frequency in any direction is 697 cm⁻¹, and that vibration's kinetic energy is 76% O and 20% Sc.", "For comparison, the crystal was relaxed again and calculated wholly in PBEsol. Its volume there is 1.7% smaller. That gives a mean electronic permittivity of 5.06 and a static one of 28.0, with the lowest vibration at 81 cm⁻¹."], "on_the_method": {"caveats": ["Our DFT code calculated the vibrations at Γ and the Born charges in r²SCAN, from the forces and the Berry phases with atoms moved, for the relaxed crystal, in its magnetic order. Perturbation theory here doesn't take that functional with spin, so the electronic permittivity is HSE06's, on the same structure. The field's k-mesh was a little too coarse. So the response is corrected by half of the change that PBEsol shows from that mesh to a converged one, since HSE06's electronic permittivity changed by about that share in our tests. Uncorrected, its mean is 4.20. In our tests HSE06's electronic permittivity was 5% below the measured one in MnO, and 7 to 25% below PBEsol+U's in four oxides."]}}, "run_times": {"this_calculation": ["Our DFT code, r²SCAN single point (20 atoms, 36 k-points, spin-polarised): 31 s on 4 vCPUs (Intel Xeon).", "Our DFT code, r²SCAN single point (20 atoms, 150 k-points, spin-polarised): 19 s on 16 vCPUs (AMD EPYC).", "Our DFT code, r²SCAN relaxation (20 atoms, 36 k-points, spin-polarised, 5 steps): 17 s on 16 vCPUs (Intel Xeon).", "Our DFT code, r²SCAN single point with band energies, 2 runs (20 atoms, 150 k-points, spin-polarised): 28 s (bands at 4 k-points) and 57 s (bands at 70 k-points) on 16 vCPUs (Intel Xeon).", "Our DFT code, r²SCAN finite-difference Γ-point phonons with their ground state (20 atoms, 36 k-points, spin-polarised): 15 min on 16 vCPUs (Intel Xeon).", "Our DFT code, r²SCAN single point with Berry-phase polarisation (20 atoms, 60 k-points, spin-polarised): 3.5 min on 4 vCPUs (Intel Xeon).", "Our DFT code, r²SCAN single point with Berry-phase polarisation, 17 runs (20 atoms, 60 k-points, spin-polarised): 42 s to 2.0 min each on 16 vCPUs, summing to 21 min.", "Our DFT code, HSE06 single point (20 atoms, 18 k-points, spin-polarised): 60 s on 16 vCPUs (AMD EPYC).", "Our DFT code, HSE06 DFPT permittivity and Born charges with their ground state (20 atoms, 18 k-points, spin-polarised): 16 min on 32 vCPUs (Intel Xeon).", "Our DFT code, PBEsol single point, 3 runs (20 atoms, spin-polarised): from 26 s (36 k-points) to 76 s (150 k-points) on 4 vCPUs (Intel Xeon), summing to 2.8 min.", "Our DFT code, PBEsol single point with band energies, 3 runs (20 atoms, 150 k-points, spin-polarised): from 13 s (bands at 4 k-points) to 47 s (bands at 70 k-points) on 16 vCPUs, summing to 1.7 min.", "Our DFT code, PBEsol single point with band energies (20 atoms, 150 k-points, bands at 4 k-points, spin-polarised): 69 s on 4 vCPUs (Intel Xeon).", "Our DFT code, PBEsol DFPT permittivity and Born charges with their ground state, 2 runs (20 atoms, spin-polarised): 41 s (18 k-points) and 89 s (36 k-points, 144-point k-mesh for the field's response in a reduced basis) on 16 vCPUs (AMD EPYC).", "Our DFT code, PBEsol relaxation (20 atoms, 36 k-points, spin-polarised, 6 steps): 27 s on 16 vCPUs (Intel Xeon).", "Our DFT code, PBEsol DFPT Γ-point phonons, permittivity and Born charges with their ground state (20 atoms, 36 k-points, 144-point k-mesh for the field's response in a reduced basis, spin-polarised): 11 min on 16 vCPUs (AMD EPYC).", "Together these used 23 vCPU-hours."]}}